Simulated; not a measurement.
{"formula": "Eu2CdZn", "space_group": "P4/mmm", "property": "orbital make-up of the electronic states", "method": {"name": "r²SCAN, with Löwdin's projections of the states", "program": "our DFT code", "known_error": "In our tests on 61 crystals, our DFT code and VASP agreed within 0.05 eV on a centre and 1 point on a share nine times in ten, but another choice of orbitals often changes a share by 10 to 60% of itself, and typically moves a centre by 0.1 eV, or by 0.3 for an early metal's d and 0.7 for a metal's p."}, "notes": ["Our DFT code projects the states on free atoms' orbitals, made orthogonal by Löwdin's method, and our own script averages over energy, so counts and shares are approximate.", "A shell's centre is the mean energy of the middle 80% of its filled states, over all its element's atoms, and its marks are the means around their 10% and 90% points. Its count includes its share of the bonds, so a formally empty shell has one too.", "In our tests against measurement (in arXiv:1505.05245 and arXiv:2007.11150), r²SCAN put the d states of Zn and Cd 1.6 to 3.2 eV too high.", "Energies are from the Fermi level, and states are counted down to −12 eV, or −17 for Eu 5d, Cd 4d and Zn 3d. A shell may have gaps between its marks, so its centre is a mean and needn't be a level. Weight in a distant band can pull a mark far out, and the centre too.", "Densities of states are of both spins, and are converged to about 5%, except beside narrow peaks and in dips. Those at the Fermi level are averaged over about 0.1 eV, so beside a steep edge they take in its tail.", "The rest of the states lies in shells that aren't named, such as most elements' outer s, or in no orbital, as between the atoms. Most metals' empty p shells aren't projected on, so their neighbours' counts and shares take in part of that weight.", "The d shell of Eu is wide enough to take in part of the neighbours' states, so its weight in the filled states and at the Fermi level can be too high.", "These states are calculated without spin–orbit coupling, which would split Eu 4f.", "The remaining notes are on the crystal's structure and ground state.", "r²SCAN puts Eu's filled 4f levels too high, which narrows the gap of a compound of divalent Eu or closes it, and its volume can be 5% too small.", "r²SCAN can choose the wrong magnetic order in a metal."], "caution": "The crystal's structure or ground state is in some doubt; see the notes after the results.", "structure": {"cell": {"a": 3.817, "c": 7.606}, "sites": [["Eu", "2g", 0, 0, 0.2648], ["Cd", "1c", 0.5, 0.5, 0], ["Zn", "1d", 0.5, 0.5, 0.5]], "relaxed_in": "r²SCAN", "starting_structure": "a calculated one from the Alexandria database"}, "values": {"filled_shells": {"Eu 5d": {"electrons_per_atom": 2.0, "centre_eV": -1.71, "lower_mark_eV": -4.3, "upper_mark_eV": -0.3}, "Eu 4f": {"electrons_per_atom": 6.9, "centre_eV": -0.44, "lower_mark_eV": -0.6, "upper_mark_eV": -0.3}, "Cd 4d": {"electrons_per_atom": 9.9, "centre_eV": -8.95, "lower_mark_eV": -9.0, "upper_mark_eV": -8.8}, "Zn 3d": {"electrons_per_atom": 10.0, "centre_eV": -7.13, "lower_mark_eV": -7.2, "upper_mark_eV": -7.1}}, "states_at_the_fermi_level_per_eV_per_atom": 0.69, "mean_states_per_eV_per_atom_in_ranges_from_the_fermi_level": {"−1.5 to 0 eV": 2.9, "−0.3 to 0 eV": 1.58, "0 to 0.3 eV": 0.53, "0 to 1.5 eV": 0.66}, "shares_at_the_fermi_level_percent": {"Eu 5d": 43, "Eu 4f": 34, "the rest": 22}, "states_at_the_fermi_level_per_eV_per_atom_of_its_element": {"Eu 5d": 0.59, "Eu 4f": 0.47, "Cd 4d": 0.007, "Zn 3d": 0.006}}, "ground_state": {"method": "r²SCAN", "program": "our DFT code", "energy_above_hull_meV_per_atom": 2, "magnetic_order": "antiferromagnetic"}, "notes_on_the_results": {"notes": ["Within 1.5 eV of the Fermi level the density of states, per eV and atom and averaged over about 0.1 eV, is highest (13.18) at −0.45 eV. It stays above half of that from −0.58 to −0.33 eV. Within 1.5 eV of the Fermi level it is lowest (0.24) at the lower end of that range.", "The remaining notes are on the crystal's structure and ground state.", "Learned potentials relaxed some other structures of this formula and put them higher, and DFT didn't calculate them, so one may still be lower."]}, "run_times": {"this_property": ["Our DFT code, r²SCAN single point with density of states (8 atoms, 245 k-points, 1,296-point k-mesh for the density of states, spin-polarised): 27 s on 16 vCPUs (Intel Xeon)."]}}